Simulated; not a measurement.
{"formula": "DyMn2", "space_group": "Cmcm", "property": "electric field gradients and quadrupole couplings", "method": {"name": "r²SCAN", "program": "our DFT code", "known_error": "In our tests on 74 crystals, none a known magnet or with a U, 83 quadrupole couplings lay typically 10% from the measured ones, but small ones can be far off, and in four salts with nearly degenerate d orbitals Fe's Mössbauer splittings were mostly 1.6 to 3 times too large."}, "notes": ["The gradients are for atoms at rest. Vzz is the tensor's principal value of largest size. A coupling is the size of eQVzz/h, for the isotope's tabulated quadrupole moment Q (Stone, IAEA, INDC(NDS)-0833, 2021). A site's number counts its element's sites in the structure's order.", "The gradients are those of the magnetic state, whose order, uneven filling of the orbitals or slight distortion can give a site a gradient or an asymmetry that the structure's symmetry forbids. Where it makes a site's atoms differ, the largest is given. An NQR line leaves out the hyperfine field of that order, which would split it.", "In our tests on five metals of lanthanides with 4f in the core, each relaxed in both codes, our DFT code's and VASP's gradients at atoms other than the lanthanide and Pt differed by up to a quarter, and small ones and their asymmetries by more.", "Any hyperfine field from the 4f moments of Dy is left out.", "The remaining notes are on the crystal's structure and ground state.", "Dy is calculated as trivalent, with its 4f electrons held in the core, so their moment and levels are left out. Its PAW file is pslibrary's, regenerated with an added f projector that was set by agreement with VASP.", "A non-collinear magnetic order, of which none was calculated, may be lower.", "r²SCAN can give a metal moments that are too large, or that the real one lacks, and can choose the wrong order.", "r²SCAN's large moments on Mn made several metals' volumes over 5% too large in our tests."], "values": {"sites": {"Dy": {"Vzz_1e21_V_per_m2": null}, "Mn1": {"Vzz_1e21_V_per_m2": -2.07, "asymmetry": 0.56, "Vzz_axis": "along c", "isotope": "55Mn", "quadrupole_coupling_size_MHz": 16.5, "highest_NQR_line_MHz": 4.71}, "Mn2": {"Vzz_1e21_V_per_m2": -1.68, "asymmetry": 0.35, "Vzz_axis": "along b", "isotope": "55Mn", "quadrupole_coupling_size_MHz": 13.4, "highest_NQR_line_MHz": 3.92}, "Mn3": {"Vzz_1e21_V_per_m2": -1.08, "asymmetry": 0.49, "Vzz_axis": "towards a neighbouring Mn", "isotope": "55Mn", "quadrupole_coupling_size_MHz": 8.59, "highest_NQR_line_MHz": 2.47}}}, "structure": {"cell": {"a": 5.534, "b": 9.407, "c": 8.945}, "sites": [["Dy", "8f", 0, 0.3299, 0.0633], ["Mn", "4a", 0, 0, 0], ["Mn", "4c", 0, 0.8177, 0.25], ["Mn", "8g", 0.2479, 0.0709, 0.25]], "relaxed_in": "r²SCAN", "starting_structure": "a calculated one from the Materials Project"}, "ground_state": {"method": "r²SCAN", "program": "our DFT code", "energy_above_hull_meV_per_atom": 12, "magnetic_order_without_4f_moments": "ferrimagnetic"}, "notes_on_the_results": {"notes": ["In 10²¹ V/m², Vzz comes out as −2.78 (asymmetry 0.33) at Dy. That isn't given as a value, since the 4f electrons are frozen as a round shell, which leaves out their own gradient.", "By Löwdin's projections, Mn1's d orbitals hold 5.55 electrons, and dxy + dx²−y² − (dxz + dyz)/2 − dz² is −0.04, with z along the axis of Vzz; Mn2's d orbitals hold 5.54 electrons, and dxy + dx²−y² − (dxz + dyz)/2 − dz² is −0.03, with z along the axis of Vzz; Mn3's d orbitals hold 5.55 electrons, and dxy + dx²−y² − (dxz + dyz)/2 − dz² is −0.01, with z along the axis of Vzz. These counts move charge from anions to cations, so they compare only between sites with like neighbours, and to about 0.03 electron. A positive imbalance makes Vzz more positive, but uneven p orbitals, which aren't counted, often outweigh it.", "The remaining notes are on the crystal's structure and ground state.", "The crystal's relaxation began in space group P6_3/mmc with 12 atoms in the primitive cell, and didn't keep that symmetry.", "The crystal lies 12 meV per atom above another structure of this formula, one from the Materials Project in space group Fd-3m.", "Its opposed Mn moments are equal, as in an antiferromagnet, and it counts as ferrimagnetic only because no symmetry relates their sites."]}, "run_times": {"this_property": ["Our DFT code, r²SCAN single point with electric field gradients, 2 runs (12 atoms, spin-polarised): 43 s (384 k-points) and 77 s (864 k-points) on 16 vCPUs (AMD EPYC).", "Our DFT code, r²SCAN single point (12 atoms, 600 k-points, spin-polarised): 63 s on 16 vCPUs (AMD EPYC).", "Together these used 49 vCPU-minutes."]}}